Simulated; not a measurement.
{"material": "amorphous Si₆₀H₂₁N₁₉ at 2.312 g/cm³", "family": "covalent amorphous films", "design": {"base": "Si", "second": "H", "second_percent": 21, "third": "N", "third_percent": 19, "fourth": null, "fourth_percent": 0, "packing": 96}, "nominal_atomic_percent": {"H": 21.0, "N": 19.0, "Si": 60.0}, "method": "One cell of this glass, which learned potentials quenched from the melt and DFT then relaxed. One cell's values scatter about the glass's. Springs hindered gas molecules from forming while it was hot, and where there is Si they also hinder any O from bonding to C or H. The density is an input. So fast a quench leaves far more dangling bonds than a real film has, and the composition may really crystallise or unmix. VASP then calculated the cells in r²SCAN+rVV10 at one k-point, without spin. A learned potential proposes how the ions follow a strain or a field, and directions in which it slides are pinned. That can leave one cell's modulus a fifth too high. The moduli are Voigt's averages, an upper bound. Neighbours are counted within 0.4 Å of the sum of their covalent radii but not across four-membered rings, and their means are over the atoms other than hydrogen. The mean bond length averages each kind of bond's median, and leaves out bonds to hydrogen. The formation energy is from the elements' crystals and molecules, with no correction. The electrons' responses are plain r²SCAN's. The spectrum is of independent electrons on a finer mesh, with the empty bands raised by HSE06's shift. The index is at 633 nm, from ε∞ in a finite field, with that spectrum's dispersion.", "check_against_measurements": {"summary": "Against measurements on deposited films, at their measured densities, this method's mean error, and its root-mean-square error in a change, were: Young's modulus 15% high and 31% (9 cases, and 4 with no value); index 31% high and 76% (10 cases, and 7 with no value); dielectric constant κ 4% low and 23% (13 cases, and 1 with no value). Over amorphous materials of all sorts, they were 1% high and 2% for 50 bond lengths, and 1% high and 13% for 53 coordination numbers. The index did no better than predicting no change. No formation energy or thermal conductivity was compared.", "properties": {"Young's modulus": {"bar": "missed, with an error in a change of 31%, against a bar of 22% and 143% for predicting no change", "least_change_taken_as_resolved": "37%"}, "dielectric constant κ": {"bar": "missed, with an error in a change of 23%, against a bar of 15% and 40% for predicting no change", "least_change_taken_as_resolved": "27%"}, "mean bond length": {"bar": "missed, with an error in a change of 2.7% among films, against a bar of 2% and 22% for predicting no change", "least_change_taken_as_resolved": "4%"}, "mean coordination number": {"bar": "missed, with an error in a change of 13% (15% among films), against a bar of 10% and 69% for predicting no change", "least_change_taken_as_resolved": "17%"}}, "failed": {"refractive index": "an error in a change of 76%, against a bar of 3.5% and 18% for predicting no change"}}, "atoms_in_the_cell": {"H": 24, "N": 22, "Si": 69}, "density_g_per_cm3": 2.312, "youngs_modulus_gpa": 110.73, "mean_coordination": 3.736, "mean_bond_length_angstrom": 2.105, "formation_energy_ev_per_atom": -0.184, "pressure_gpa": 1.106, "bulk_modulus_gpa": 74.957, "shear_modulus_gpa": 44.158, "failures": [], "structure_from_the_learned_potential": {"cubic_cell_side_angstrom": 11.77, "positions_angstrom": {"H": [[6.255, 6.724, 1.247], [0.032, 4.081, 7.463], [4.278, 2.863, 0.951], [9.374, 6.85, 9.387], [6.374, 10.724, 9.961], [3.462, 4.262, 7.018], [7.267, 10.592, 11.332], [7.546, 3.948, 1.073], [7.066, 8.974, 0.937], [7.43, 5.114, 8.682], [8.394, 3.724, 3.085], [8.983, 0.946, 10.683], [6.617, 8.021, 9.299], [9.997, 11.612, 1.602], [8.078, 9.231, 9.858], [8.243, 5.459, 10.93], [9.456, 9.405, 0.682], [9.906, 4.503, 8.901], [9.345, 5.629, 0.962], [5.133, 9.053, 11.066], [10.591, 3.732, 10.809], [1.653, 6.7, 10.023], [0.254, 0.923, 9.221], [5.638, 4.453, 1.202]], "N": [[4.559, 11.264, 0.715], [3.791, 10.081, 3.159], [1.973, 4.908, 0.334], [6.648, 1.449, 0.884], [4.965, 1.41, 10.247], [2.053, 2.245, 10.748], [7.435, 1.237, 8.489], [3.049, 1.952, 8.172], [8.35, 1.091, 3.239], [5.516, 3.168, 8.057], [5.719, 5.706, 10.595], [6.761, 11.244, 10.741], [5.885, 11.737, 3.123], [8.089, 11.654, 6.08], [3.439, 1.19, 2.677], [11.49, 3.743, 1.511], [9.27, 2.192, 0.687], [6.421, 9.482, 7.09], [7.163, 3.171, 10.449], [1.046, 2.309, 3.534], [5.857, 2.724, 3.153], [3.409, 4.363, 9.647]], "Si": [[7.661, 2.724, 0.278], [3.718, 4.772, 3.504], [0.518, 8.962, 7.78], [11.257, 2.763, 2.927], [5.363, 5.736, 0.558], [4.231, 2.774, 2.432], [0.607, 10.797, 11.147], [3.463, 10.779, 6.256], [8.603, 11.506, 4.372], [10.125, 6.333, 6.429], [8.994, 10.018, 8.997], [4.673, 7.314, 4.831], [3.825, 3.507, 8.226], [4.114, 5.949, 9.943], [6.253, 7.929, 7.865], [11.263, 1.332, 6.093], [10.252, 8.553, 1.621], [3.985, 9.841, 11.615], [6.248, 2.211, 9.315], [1.732, 1.215, 2.343], [7.166, 4.891, 10.116], [1.381, 8.047, 4.651], [6.693, 10.341, 3.786], [3.237, 1.282, 9.782], [2.448, 10.096, 4.271], [5.563, 2.467, 6.379], [5.406, 9.575, 5.65], [0.504, 6.672, 7.399], [1.452, 2.41, 5.265], [10.919, 11.252, 4.679], [9.668, 1.215, 2.085], [0.89, 1.38, 0.025], [8.035, 10.081, 6.851], [5.636, 3.871, 4.476], [8.776, 7.767, 3.307], [10.171, 6.031, 4.121], [4.352, 11.513, 2.416], [0.688, 6.057, 3.564], [1.996, 3.987, 10.594], [6.742, 1.347, 2.633], [0.624, 5.718, 9.494], [9.523, 3.854, 4.031], [0.638, 9.49, 1.352], [10.853, 1.294, 8.377], [7.597, 1.387, 6.766], [3.117, 6.242, 0.255], [10.498, 3.549, 7.932], [0.765, 11.041, 3.049], [1.988, 4.712, 5.009], [6.664, 6.015, 4.709], [10.624, 7.105, 10.162], [8.808, 0.504, 9.302], [3.951, 7.377, 8.034], [4.322, 8.428, 2.787], [2.65, 10.781, 9.994], [7.837, 6.606, 6.633], [3.357, 1.381, 6.5], [11.332, 9.185, 5.688], [2.645, 6.663, 6.146], [0.56, 5.235, 1.335], [9.08, 8.457, 5.526], [11.093, 9.394, 9.688], [5.662, 0.495, 11.583], [9.375, 2.794, 6.065], [2.759, 9.48, 8.069], [2.692, 8.307, 1.117], [10.794, 2.844, 0.203], [10.489, 6.51, 0.595], [6.719, 8.543, 2.328]]}}, "structure_relaxed_by_dft": {"cubic_cell_side_angstrom": 11.77, "positions_angstrom": {"H": [[6.386, 6.51, 1.257], [0.038, 4.082, 7.434], [4.252, 2.795, 0.943], [9.415, 6.896, 9.353], [6.397, 10.77, 9.951], [3.464, 4.279, 6.998], [7.324, 10.641, 11.309], [7.535, 3.993, 1.072], [7.079, 9.054, 0.928], [7.421, 5.082, 8.628], [8.353, 3.733, 3.11], [9.052, 0.965, 10.687], [6.603, 8.014, 9.348], [9.954, 11.596, 1.561], [8.063, 9.224, 9.872], [8.275, 5.449, 10.866], [9.498, 9.437, 0.592], [9.904, 4.483, 8.902], [9.292, 5.617, 0.939], [5.139, 9.031, 11.072], [10.574, 3.719, 10.772], [1.696, 6.728, 9.945], [0.228, 0.874, 9.242], [5.56, 4.301, 1.081]], "N": [[4.589, 11.257, 0.741], [3.784, 10.075, 3.152], [1.967, 4.952, 0.311], [6.643, 1.467, 0.907], [4.954, 1.406, 10.259], [2.036, 2.249, 10.75], [7.444, 1.243, 8.496], [3.036, 1.945, 8.175], [8.359, 1.085, 3.237], [5.501, 3.142, 8.052], [5.723, 5.68, 10.572], [6.774, 11.281, 10.744], [5.886, 11.754, 3.162], [8.083, 11.66, 6.096], [3.425, 1.177, 2.697], [11.5, 3.732, 1.49], [9.255, 2.219, 0.692], [6.418, 9.533, 7.157], [7.152, 3.171, 10.447], [1.022, 2.303, 3.535], [5.841, 2.732, 3.168], [3.385, 4.366, 9.628]], "Si": [[7.644, 2.75, 0.29], [3.698, 4.766, 3.478], [0.504, 9.004, 7.803], [11.241, 2.765, 2.912], [5.393, 5.652, 0.546], [4.216, 2.76, 2.43], [0.625, 10.801, 11.174], [3.468, 10.77, 6.259], [8.593, 11.505, 4.386], [10.113, 6.418, 6.375], [8.992, 10.033, 9.041], [4.754, 7.384, 4.862], [3.816, 3.508, 8.212], [4.121, 5.951, 9.915], [6.27, 7.955, 7.903], [11.26, 1.318, 6.089], [10.241, 8.584, 1.577], [4.011, 9.84, 11.634], [6.238, 2.202, 9.317], [1.719, 1.192, 2.364], [7.17, 4.88, 10.079], [1.4, 8.029, 4.665], [6.697, 10.338, 3.785], [3.228, 1.285, 9.787], [2.465, 10.072, 4.288], [5.539, 2.442, 6.372], [5.431, 9.591, 5.681], [0.494, 6.701, 7.41], [1.439, 2.402, 5.27], [10.908, 11.247, 4.676], [9.66, 1.203, 2.061], [0.883, 1.386, 0.048], [8.048, 10.101, 6.897], [5.589, 3.863, 4.515], [8.791, 7.863, 3.296], [10.144, 6.05, 4.064], [4.358, 11.513, 2.44], [0.688, 6.059, 3.544], [1.979, 3.997, 10.578], [6.738, 1.362, 2.659], [0.631, 5.747, 9.496], [9.514, 3.854, 4.024], [0.65, 9.466, 1.373], [10.858, 1.275, 8.37], [7.592, 1.4, 6.773], [3.158, 6.256, 0.236], [10.515, 3.536, 7.929], [0.773, 11.018, 3.079], [1.971, 4.69, 4.988], [6.609, 5.956, 4.786], [10.637, 7.118, 10.185], [8.815, 0.516, 9.311], [3.967, 7.373, 8.012], [4.356, 8.411, 2.806], [2.667, 10.773, 10.015], [7.827, 6.584, 6.666], [3.337, 1.366, 6.503], [11.34, 9.201, 5.697], [2.614, 6.609, 6.176], [0.553, 5.237, 1.331], [9.067, 8.497, 5.532], [11.092, 9.417, 9.728], [5.667, 0.509, 11.604], [9.376, 2.793, 6.064], [2.769, 9.477, 8.079], [2.731, 8.312, 1.152], [10.782, 2.843, 0.178], [10.453, 6.498, 0.615], [6.722, 8.566, 2.298]]}}, "run_times": ["melt and quenches on learned NEPs in LAMMPS, and an anneal on PET-MAD-S 1.6, 6 runs (115 atoms): 2,818 to 2,961 s each on 4 vCPUs (Intel Xeon).", "r²SCAN+rVV10 relaxation in VASP, 6 runs (115 atoms): 483 to 1,259 s each on 16 vCPUs (AMD EPYC, Intel Xeon).", "r²SCAN response to a field in VASP, 4 runs (115 atoms): 987 to 3,382 s each on 16 vCPUs (AMD EPYC, Intel Xeon).", "r²SCAN+rVV10 force constants in VASP, with no result: 710 s on 16 vCPUs (AMD EPYC).", "r²SCAN+rVV10 elastic constants in VASP, 6 runs (115 atoms): 956 to 1,716 s each on 16 vCPUs (AMD EPYC).", "HSE06 levels in VASP, 4 runs (115 atoms): 85 to 176 s each on 16 vCPUs (AMD EPYC, Intel Xeon).", "r²SCAN optical spectrum in VASP, 4 runs (115 atoms): 357 to 639 s each on 16 vCPUs (AMD EPYC, Intel Xeon).", "r²SCAN+rVV10 force constants in VASP, 3 runs (115 atoms): 488 to 1,039 s each on 16 vCPUs (AMD EPYC, Intel Xeon)."]}